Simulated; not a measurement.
{"formula": "Y2MnZnC", "space_group": "P4/mmm", "property": "optical response and colour of a metal", "method": {"name": "r²SCAN", "program": "dft", "known_error": "In our tests on 21 metals, its reflectance near 633 nm missed the measured one by 4 percentage points in the median, but by 19 to 28 in copper, TiN and AuAl₂, and in an earlier test by 38 in VN."}, "notes": ["The spectrum is that of independent particles, without local fields or spin–orbit coupling. The free electrons' damping isn't calculated, but taken as 0.1 eV. The transitions between bands are smeared by 0.1 eV, and their lifetimes, which would smooth peaks and dips, are left out.", "A reflectance is a flat surface's at normal incidence, and the colour is that of its mirror reflection in daylight. They and ε are means over polarisations. The film is free-standing and has that mean ε, and the sunlight is AM1.5G. The sphere is far smaller than the wavelength, and a value for a range is a mean over photon energy.", "These are the figures of the magnetic order that is given, and can change much with that order. The plasma energy and colour can be far off if the moments are false.", "The lowest plasmon is taken as the first energy at which ε₁ rises through zero with an ε₂ under 2, or under 5 if that zero is sharp. The strongest peak of energy loss can lie far higher. Over 8 eV ε₁ often grazes zero, so the plasmon can be many eV wide, and another zero could have counted. Its energy hasn't been tested against measurement.", "The remaining notes are on the crystal's structure and ground state.", "r²SCAN can give a metal moments that are too large, or that the real one lacks, and can choose the wrong order."], "values": {"unscreened_plasma_energy_of_free_electrons_eV": 3.11, "least_unscreened_plasma_energy_over_polarisations_eV": 2.76, "polarisation_of_plasmon_and_onset": "across c", "lowest_plasmon_eV": 14.06, "interband_onset_eV": null, "reflectance_percent": {"450 nm": 47, "550 nm": 49, "633 nm": 48, "650 nm": 47}, "permittivity_at_633_nm": {"ε1": 4.7, "ε2": 18}, "interband_ε2": {"0.5 eV": 19, "0.75 eV": 17, "1 eV": 23, "1.25 eV": 18, "1.5 eV": 14, "2 eV": 18, "3 eV": 11, "5 eV": 5.1}, "colour_CIELAB": {"L*": 75, "a*": -1, "b*": 3, "C*": 3}, "sunlight_absorbed_by_an_opaque_piece_percent": 51, "daylight_through_a_10_nm_film_percent": 28, "width_of_hyperbolic_range_eV": 0.0, "absorption_of_a_small_sphere_in_water_um2_per_um3": {"400 to 700 nm": 18, "700 to 1350 nm": 6.8}, "mean_interband_ε2_from_800_to_2500_nm": 18}, "structure": {"cell": {"a": 4.943, "c": 3.912}, "sites": [["Y", "2e", 0, 0.5, 0.5], ["Mn", "1a", 0, 0, 0], ["Zn", "1c", 0.5, 0.5, 0], ["C", "1b", 0, 0, 0.5]], "relaxed_in": "r²SCAN", "starting_structure": "a calculated one from the Alexandria database"}, "ground_state": {"method": "r²SCAN", "program": "dft", "energy_above_hull_meV_per_atom": 0, "magnetic_order": "antiferromagnetic"}, "notes_on_the_results": {"notes": ["The free electrons' plasma energy is 3.11 eV (3.3 across c and 2.8 along c). The plasmon is given for light polarised across c, where the crystal conducts best. That polarisation's ε₁ first rises through zero at 0.77 eV, but with an ε₂ of 20 that is too damped to count as a plasmon. The lowest zero that is sharp, or has little loss, is the plasmon at 14.06 eV.", "Up to 8 eV, the mean ε₂ of the transitions between bands has local peaks of 24 at 1.0 eV and 18 at 2.0 eV. For light polarised across c, the ε₂ of the transitions between bands is already over 1 at 0.3 eV, the lowest energy that is looked at, so no onset is given. A clear window, in which it stays under 1 just above the plasmon, is looked for only where the plasmon lies under 5 eV.", "At 633 nm, depending on the polarisation, it reflects 45% across c and 53% along c, a contrast of 8 points.", "The absorption of a small sphere of it in water has no strong, clear peak between 0.5 and 5 eV, but rises to 75 μm² per μm³ by 5 eV. The sphere's plasmon needs ε₁ near −3.5 and a small ε₂.", "From 4.86 eV to 5.62 eV, ε₁ is negative for one polarisation and positive for another, and that is the widest of several such stretches. But to count as hyperbolic it has to be larger in size than ε₂ in both, and no such range is 0.05 eV wide. Within that stretch it comes nearest at 5.08 eV, where ε is −0.55 + 5.3i across c and 0.53 + 5.1i along c."]}, "run_times": {"this_property": ["r²SCAN single point with independent-particle optics (10 atoms, 490 k-points, 245-point k-mesh for the optics, 140 bands, k·p interpolation between the k-points, spin-polarised): 53 s on 16 vCPUs (AMD EPYC)."]}}